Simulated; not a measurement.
{"formula": "HfZrO4", "space_group": "P2_1", "property": "point defect", "of": {"defect": "N on O's site", "site": ["O", "2a", 0.428, 0.1387, 0.3662]}, "method": {"name": "HSE06 supercell at one k-point, with the atoms relaxed from where r²SCAN left them after a search in PBEsol, and corrected for its size, with r²SCAN's changes of energy in a larger supercell of 192 atoms", "program": "VASP 6.6.1, with our DFT code for the band gap and the permittivities, and pydefect 0.10.1 for the correction", "known_error": "Only two deep acceptors' levels were checked, which were 0.06 and 0.13 eV deeper than measured; those tests had no larger supercell and no relaxation in the hybrid."}, "notes": ["The remaining notes are on the crystal's structure and ground state.", "The gap in r²SCAN is typically 20 to 30% too narrow, by our tests."], "caution": "Some of these results are doubtful; see the notes after them.", "structure": {"cell": {"a": 5.051, "b": 5.078, "c": 5.267, "beta": 90.03}, "sites": [["Hf", "2a", 0.2324, 0, 0.032], ["Zr", "2a", 0.2341, 0.5011, 0.4687], ["O", "2a", 0.0367, 0.2498, 0.7327], ["O", "2a", 0.0386, 0.7501, 0.7709], ["O", "2a", 0.428, 0.1387, 0.3662], ["O", "2a", 0.4338, 0.6433, 0.133]], "relaxed_in": "r²SCAN", "starting_structure": "an ordered model of a disordered alloy, made by putting other elements into a structure from the Materials Project or the Crystallography Open Database and relaxing it with the learned potential PET-OMat"}, "values": {"host_band_gap_eV": 5.74, "stable_charges": [3, 1, 0, -1], "further_charges_may_be_stable": true, "transition_levels": [{"charges": "+3/+1", "above_valence_band_eV": 1.68, "below_conduction_band_eV": 4.06}, {"charges": "+1/0", "above_valence_band_eV": 1.98, "below_conduction_band_eV": 3.76}, {"charges": "0/-1", "above_valence_band_eV": 2.18, "below_conduction_band_eV": 3.56}], "capture_of_a_carrier": {"charge_before": 0, "captures": "electron", "zero_phonon_line_eV": 3.56, "relaxation_energy_eV": 1.33, "mean_phonon_energy_meV": 54, "huang_rhys_factor": 24.5, "classical_barrier_to_nonradiative_capture_eV": 0.93, "emission_peak_if_radiative_eV": 2.22, "emission_width_at_300_K_eV": 0.72}}, "ground_state": {"method": "r²SCAN", "program": "our DFT code", "energy_above_hull_meV_per_atom": 19, "magnetic_order": "none"}, "notes_on_the_results": {"notes": ["Charges from +3 to −1 were calculated, in a supercell of 96 atoms whose images lie 10.5 Å apart. There, at one mean-value k-point, away from Γ, VASP relaxed 102 defect structures with PBEsol, and then, with r²SCAN, the best at each charge that the defect held. A relaxation stops, often at its first step in the second functional, once it is predicted to gain under 4 meV more in the first or 8 meV in the second, and that gain is counted. One that runs out of steps may have up to 50 meV left. The size correction (after Kumagai and Oba) uses a static permittivity of 20 to 26 by axis. Each of three sites of O had its own search through the charges. The numbers here are for the site O3, on which the defect costs least in r²SCAN, to within 0.05 eV, at a charge of 0. Of the four sites that O has, only three were calculated.", "VASP then relaxed the perfect cell and five of the defect's structures in HSE06, on the same lattice. The perfect cell's atoms moved by up to 0.03 Å, which gained 0.05 eV, and the defect's structures were given the same moves beforehand. The valence-band top is the perfect cell's highest level, moved by r²SCAN's step from its k-point to the true top. The gap of 5.74 eV is HSE06's by our DFT code on r²SCAN's structure, plus the 0.03 eV by which relaxing widened it at the cell's k-point. These values leave out spin–orbit coupling, which narrows the ground state's gap by 0.03 eV.", "With r²SCAN, VASP also relaxed the states that are stable or nearly so in a larger supercell, of 192 atoms whose images lie 14.3 Å apart, and corrected them likewise. That changed their energies by +0.03 eV at +3, −0.04 eV at +2, −0.01 eV at +1, 0.00 eV at 0 and 0.00 eV at −1. HSE06 wasn't run in that cell, and its energies at those charges are given the same changes.", "As the Fermi level rises through the gap, the defect's charge goes from +3 to +1, then 0, then −1. (+3/+1) lies 1.68 eV above the valence-band top and 4.06 eV below the conduction-band bottom. It takes more than one electron at once, but there the charge +2 lies 0.04 eV higher, so near that a negative U isn't shown. (+1/0) lies 1.98 eV above the valence-band top and 3.76 eV below the conduction-band bottom. (0/−1) lies 2.18 eV above the valence-band top and 3.56 eV below the conduction-band bottom.", "Counting from the valence-band top, the study from r²SCAN's energies, in HSE06's gap of 5.71 eV on r²SCAN's structure, has (+3/+2) at 1.44 eV; (+2/+1) at 1.61 eV; (+1/0) at 1.66 eV; (0/−1) at 2.18 eV.", "At a charge of −1, it has 2 Zr at 2.00 to 2.06 Å and 1 Hf at 2.07 Å, where O had 2 Zr at 2.04 to 2.14 Å and 1 Hf at 2.14 Å. At a charge of 0, with one unpaired electron and 73% of the atoms' spin on one N, it has 2 Zr at 2.12 to 2.19 Å, 1 Hf at 2.19 Å and 1 O at 2.57 Å, where O had 2 Zr at 2.04 to 2.14 Å, 1 Hf at 2.14 Å and 1 O at 2.53 Å. At a charge of +1, it has 1 O at 1.51 Å, 2 Zr at 2.16 to 2.25 Å and 1 Hf at 2.20 Å, where O had 2 Zr at 2.04 to 2.14 Å and 1 Hf at 2.14 Å, and lies 0.4 Å off the site, and one O atom has moved 0.9 Å towards the defect's site. At a charge of +3, it has 2 O at 1.44 Å and 2 Zr at 2.17 to 2.20 Å, where O had 2 Zr at 2.04 to 2.14 Å and 1 Hf at 2.14 Å, and lies 1.5 Å off the site.", "The defect's own relaxation in HSE06 gained 0.02 eV at +3, 0.02 eV at +2, 0.01 eV at +1, 0.01 eV at 0 and 0.01 eV at −1.", "At a charge of 0 the defect can capture an electron from the conduction-band bottom, which frees 3.56 eV. The atoms then move, by 2.6 amu^½ Å in mass-weighted distance, and give 1.33 eV to phonons, so the emission peaks at 2.22 eV. Of that relaxation, 0.34 eV is the correction for the cell's size, mostly for the ions' polarisation beyond it. The motion and its forces are only those within the cell. By the forces that set off that motion, the phonons' mean energy is 54 meV, and so the Huang–Rhys factor is 25. That makes the band 0.63 eV wide at half its height in the cold, and 0.72 eV at 300 K. The two states' parabolas cross 0.93 eV up, which is the classical barrier to capture without light. Any error in HSE06's gap passes into these energies. Stiff modes rule the phonons' mean energy, so the Huang–Rhys factor is a lower bound. In our one test, HSE06 put the emission of C in GaN 0.6 eV too low.", "The levels on the other sites are only for information, and are from r²SCAN's energies in the first supercell, counted from HSE06's valence-band top. On O1 it costs 0.33 eV less in mid-gap, and has (+3/−1) at 1.61 eV. On O2 it costs 0.31 eV less in mid-gap, and has (+3/−1) at 1.61 eV.", "No charge more positive than +3 was calculated, though it may reach one, so a level may be missing. Only the nearest neighbours are listed, so longer bonds may be left out. An element's sites are numbered in the order in which the structure lists them.", "The charge 0 is stable by only 0.10 eV, which is within this method's error, so it may not be stable at all. HSE06 often makes so wide a gap too narrow, by a few tenths of an eV or, in the widest, by over 2 eV, so levels may lie further from one edge or both than is given, and one just inside the true gap may be missed."]}, "run_times": {"this_property": ["Our DFT code, r²SCAN single point (12 atoms, 90 k-points): 17 s on 4 vCPUs (Intel Xeon Platinum 8488C).", "Our DFT code, HSE06 single point with band energies (12 atoms, 36 k-points, bands at 9 k-points): 2.0 min on 16 vCPUs (AMD EPYC).", "Our DFT code, r²SCAN single point with band energies (12 atoms, 128 k-points, bands at 4 k-points): 21 s on 4 vCPUs (Intel Xeon).", "Our DFT code, r²SCAN DFPT Γ-point phonons, permittivity and Born charges with their ground state (12 atoms, 90 k-points, 90-point k-mesh for the density and further k-points of its own for the field's response): 1.8 min on 4 vCPUs (Intel Xeon 6975P-C).", "pydefect, finite-size charge corrections, 113 runs: 2 to 4 s each on 4 vCPUs (AMD EPYC), summing to 4.5 min.", "Its runs, timed or not, include those on the perfect crystal, and the semilocal search for the defect's structures."]}}